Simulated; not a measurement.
{"formula": "SrMg3Ga2", "space_group": "C2/m", "property": "optical response and colour of a metal", "method": {"name": "r²SCAN", "program": "dft", "known_error": "In our tests on 21 metals, its reflectance near 633 nm missed the measured one by 4 percentage points in the median, but by 19 to 28 in copper, TiN and AuAl₂, and in an earlier test by 38 in VN."}, "notes": ["The spectrum is that of independent particles, without local fields or spin–orbit coupling. The free electrons' damping isn't calculated, but taken as 0.1 eV. The transitions between bands are smeared by 0.1 eV, and their lifetimes, which would smooth peaks and dips, are left out.", "A reflectance is a flat surface's at normal incidence, and the colour is that of its mirror reflection in daylight. They and ε are means over polarisations. The film is free-standing and has that mean ε, and the sunlight is AM1.5G. The sphere is far smaller than the wavelength, and a value for a range is a mean over photon energy. The dip is the lowest clear local minimum from 390 to 750 nm, and its place is only rough.", "The lowest plasmon is taken as the first energy at which ε₁ rises through zero with an ε₂ under 2, or under 5 if that zero is sharp. The strongest peak of energy loss can lie far higher. Over 8 eV ε₁ often grazes zero, so the plasmon can be many eV wide, and another zero could have counted. Its energy hasn't been tested against measurement."], "structure": {"cell": {"a": 16.456, "b": 4.539, "c": 8.561, "beta": 115.13}, "sites": [["Sr", "4i", 0.1507, 0, 0.071], ["Mg", "4i", 0.0386, 0, 0.3607], ["Mg", "4i", 0.3188, 0, 0.5529], ["Mg", "4i", 0.4028, 0, 0.3065], ["Ga", "4i", 0.1892, 0, 0.6877], ["Ga", "4i", 0.4809, 0, 0.8457]], "relaxed_in": "r²SCAN", "starting_structure": "a calculated one from the Alexandria database"}, "values": {"unscreened_plasma_energy_of_free_electrons_eV": 3.81, "least_unscreened_plasma_energy_over_polarisations_eV": 2.76, "polarisation_of_plasmon_and_onset": "in the direction in which the crystal conducts best", "lowest_plasmon_eV": 11.54, "interband_onset_eV": null, "reflectance_percent": {"450 nm": 60, "550 nm": 59, "633 nm": 60, "650 nm": 60}, "permittivity_at_633_nm": {"ε1": -3.7, "ε2": 23}, "dip_in_reflectance": {"wavelength_nm": 740, "reflectance_percent": 58}, "interband_ε2": {"0.5 eV": 47, "0.75 eV": 38, "1 eV": 31, "1.25 eV": 31, "1.5 eV": 24, "2 eV": 22, "3 eV": 13, "5 eV": 2.9}, "plasmonic_quality_−ε1/ε2_at_633_nm": 0.16, "colour_CIELAB": {"L*": 82, "a*": 1, "b*": -1, "C*": 1}, "sunlight_absorbed_by_an_opaque_piece_percent": 38, "daylight_through_a_10_nm_film_percent": 20, "width_of_hyperbolic_range_eV": 0.0, "absorption_of_a_small_sphere_in_water_um2_per_um3": {"400 to 700 nm": 14, "700 to 1350 nm": 5.2}, "mean_interband_ε2_from_800_to_2500_nm": 33}, "ground_state": {"method": "r²SCAN", "program": "dft", "energy_above_hull_meV_per_atom": 16, "magnetic_order": "none"}, "notes_on_the_results": {"notes": ["The free electrons' plasma energy is 3.81 eV (4.5 along b, 4.0 at 12° from a and 2.8 at 37° from c). The plasmon is given for light polarised in the direction in which the crystal conducts best. That polarisation's ε₁ first rises through zero at 1.27 eV, but with an ε₂ of 17 that is too damped to count as a plasmon. The lowest zero that is sharp, or has little loss, is the plasmon at 11.54 eV.", "For light polarised in the direction in which the crystal conducts best, the ε₂ of the transitions between bands is already over 1 at 0.3 eV, the lowest energy that is looked at, so no onset is given. A clear window, in which it stays under 1 just above the plasmon, is looked for only where the plasmon lies under 5 eV.", "At 633 nm, by axis, ε is −7.6 + 19i at 8° from a, −7.6 + 24i along b and 4.0 + 26i nearly perpendicular to the ab plane. Depending on the polarisation, the reflectance runs from 56 to 63%, a contrast of 7 points.", "The absorption of a small sphere of it in water has no strong, clear peak between 0.5 and 5 eV, but rises to 170 μm² per μm³ by 5 eV. The sphere's plasmon needs ε₁ near −3.5 and a small ε₂.", "From 1.27 eV to 2.10 eV, ε₁ is negative for one polarisation and positive for another, and that is the widest of several such stretches. But to count as hyperbolic it has to be larger in size than ε₂ in both, and no such range is 0.05 eV wide. Within that stretch it comes nearest at 1.48 eV, where ε is −13 + 29i at 4° from a and 8.3 + 21i along b."]}, "run_times": {"this_property": ["r²SCAN single point with independent-particle optics (12 atoms, 200 k-points, 100-point k-mesh for the optics, 158 bands, k·p interpolation between the k-points): 37 s on 16 vCPUs (AMD EPYC)."]}}